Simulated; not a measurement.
{"formula": "Y7FeCl12", "space_group": "R-3", "property": "altermagnetism and spin splitting", "method": {"name": "r²SCAN+rVV10", "program": "dft", "known_error": "Its classing of a given order agreed with a second analysis for all 137 antiferromagnets in our tests, so it is as sure as the calculated order and structure."}, "notes": ["The remaining notes are on the crystal's structure and ground state.", "Without a U, the gap in r²SCAN+rVV10 of a compound with moments on an open d shell can be several times too narrow.", "r²SCAN+rVV10 can choose the wrong magnetic order, or give one to a crystal that really has none.", "r²SCAN puts the magnetic metals Cr, Fe and Co too low in energy beside many of their compounds, so this crystal's energy above the hull may be too high."], "caution": "The crystal's structure or ground state is in some doubt; see the notes after the results.", "structure": {"cell": {"a": 13.879, "c": 9.65}, "sites": [["Y", "3a", 0, 0, 0], ["Y", "18f", 0.0422, 0.1675, 0.3494], ["Fe", "3b", 0, 0, 0.5], ["Cl", "18f", 0.0204, 0.5844, 0.1597], ["Cl", "18f", 0.0464, 0.176, 0.8437]], "relaxed_in": "r²SCAN+rVV10", "starting_structure": "a guess, made by putting other elements into another crystal's structure, and relaxing or resizing it with learned potentials"}, "values": {"is_altermagnet": false, "largest_spin_moment_within_a_sphere_μB": 0.45}, "ground_state": {"method": "r²SCAN+rVV10", "program": "dft", "energy_above_hull_meV_per_atom": 40, "magnetic_order": "antiferromagnetic"}, "notes_on_the_results": {"notes": ["In the calculated order, spins are opposed in 1/3 of the Fe–Fe pairs at 8.63 Å and in all at 9.65 Å. The real crystal's pattern can be another.", "It isn't an altermagnet, since a translation takes one spin's atoms to the other's, which makes the two spins' bands the same at every k-point. None of the orders that were searched is one.", "The remaining notes are on the crystal's structure and ground state.", "In its magnetic order, a distortion strains the crystal by up to 0.8% and shifts atoms by up to 0.03 Å, which is averaged out in the structure that is given."]}}